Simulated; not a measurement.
{"what": "The least recoil energy that knocks HfF₅ off a surface, as in sputtering and in the ion step of plasma atomic layer etching", "surface": "a rearranged form of amorphous HfO₂ with F, then modified (O replaced by 2 F: 6 in the cell, or 5.0 per nm²)", "kick": "It's given to the group HfF₅, led by its Hf, with ligands that it shared with its neighbours, along the outward normal. All its atoms get the same velocity, whereas a real collision usually hits one. Of a recoil of the Hf alone, only 65% would be the motion of the group as a whole, so its threshold could be quite different.", "series": "Other records change the material, its ending, the modifier, its coverage, the kicked atoms or the angle.", "method": "Born–Oppenheimer molecular dynamics in plane-wave PAW DFT, with r²SCAN in VASP, a cutoff of 400 eV and no dipole correction. It has Γ alone, Gaussian smearing of 0.08 eV, whose free energy it follows, and the PAW files F, H, Hf_pv and O.", "search": "The kicked atoms are given one common velocity, and the rest start still, at 0 K. Velocity Verlet moves them on VASP's forces, with no thermostat and a time step that keeps each move under about 0.1 Å. As bonds stretch, the electrons are solved again from spin-polarised starts, and a lower state is taken. A trial near the threshold then goes back to about where that state became the lower. The energy that it still gains is added to the outward motion of the kicked atoms and their ligands. A trial ends once the leading atom has turned back, or has come clear, with whatever it carries, by 2.5 Å more than the covalent radii's sum and at least 4 Å, or by 0.8 Å less once it's over the whole slab and pulled by under 0.2 eV/Å. One that does neither in 1.6 ps or 700 steps, or that nears the slab's next image, counts as not leaving. One that is clear counts as leaving if it has energy to spare. That is its kinetic energy along the normal, less the binding that remains and the numerical drift of the total energy, of which a hot molecule, or one with atoms that weren't kicked, is charged only its rise's share. The binding comes from the slab and the fragment calculated apart, each neutral and as it stands. Kicks are tried until one that takes it off and one that doesn't lie within 6%. That assumes that a stronger kick never does less, which can fail where the atom runs into others or can take them with it. Where that seemed likely, a weaker kick was tried too.", "limits": "This is one site and one direction, and counts only the first flight. What leaves is taken to be neutral, and the electrons stay in their lowest state that was found. Their total spin is free to change, which a real flight may be too quick for, and would then cost more. There are no vibrations, which would spread the threshold, and no spin–orbit coupling, which would lower it for a heavy open-shell atom. It isn't the ion energy at which sputtering begins, since an ion passes on only part of its energy, and that has to be turned outwards.", "check_against_measurements": "Three thresholds in r²SCAN were checked against electron-beam damage. A threshold's largest part is the energy to free an atom, which was checked by 24 elements' cohesive energies, without zero-point or spin–orbit terms. In r²SCAN those are a mean of 0.36 eV (6%) off, and the differences between elements 0.51 eV (25%), of which 94% have the right sign. The three thresholds meet the marks that were set beforehand, and those differences miss theirs, of 20%. Neither check has a surface of this sort, so it's unchecked.", "slab": "Hf₂₈F₂₀H₆O₄₉, over 119 Å². The slab was cut from a glass that the learned potential PET-MAD-S 1.6 quenched from the melt, and that r²SCAN+rVV10 relaxed to zero stress. Its lower part is held, and carries three split water molecules. That potential placed the water, and annealed the slab, and r²SCAN+rVV10 then chose among several forms. The top's F atoms took the places of the hydroxyls from four split water molecules. This is one patch of 1.2 nm² of one glass, whose sites differ from each other and from other patches'. All that, and any count in its name, describes the surface as it was first made. A further search with nothing added, on learned potentials and then in DFT, found a rearranged form, which is the start here. Its energy against the first, in eV a cell, is -0.29 in r²SCAN+rVV10, -0.28 in RPBE and -0.23 in rev-vdW-DF2. Back bonds broken: 5 Hf–F and 4 Hf–O. New ones: 3 Hf–O and 4 Hf–F. A real surface needn't have this form. The modified layer is the lowest, in r²SCAN+rVV10 in our DFT code, of those that learned potentials proposed after 10,709 trial structures. A plasma leaves a layer that is less ordered, and often thicker. Its lattice is r²SCAN+rVV10's, from our DFT code. Its free atoms were relaxed in r²SCAN in VASP, to a largest force of 0.03 eV/Å.", "the_kicked_atoms": {"about": "In r²SCAN, before the kick. Bonds are judged by distance, up to 1.25 times the covalent radii's sum, but none is counted between a compound's cations, and only one for an H on a non-metal. Bader's charges scatter by about 0.1 e between like atoms.", "kicked_mass_Da": 273.5, "depth_of_the_Hf_under_the_highest_atom_Å": 1.82, "bonds_to_the_rest_Å": {"Hf–F": [2.1, 2.23], "F–Hf": [2.03, 2.08, 2.1, 2.12]}, "bonds_within_the_group_Å": {"Hf–F": [1.85, 2.04, 2.08, 2.1, 2.14]}, "Bader_charges_e": {"the_kicked_Hf": 2.81, "the_whole_group": -0.69, "mean_of_the_atoms_that_hold_it": {"F": -0.77, "Hf": 2.74}}, "the_slab's_gap_on_these_k_points_eV": 4.17}, "frozen_removal_energy": {"about": "The energy to take the kicked atoms far away with every atom frozen, theirs and the slab's, as single points on the r²SCAN structure. The slab and the free atoms are each neutral, and each the lowest that a few starting spins led to. The other methods start from r²SCAN's electronic states, and only rVV10 has long-range dispersion. Nothing relaxes, so it's more than a desorption energy.", "eV": {"r²SCAN": 14.46, "r²SCAN+rVV10": 14.96, "PBEsol": 13.46, "RPBE": 11.27, "HSE06": 14.44}, "the_methods": "agree that it costs energy", "spread_eV": 3.69, "spread_%_of_r²SCAN's": 25.5, "moments_in_r²SCAN_μB": {"free HfF₅": 1, "the slab that is left": 1.0}}, "trials_in_r²SCAN": [{"kick_eV": 7.337, "outcome": "HfF₄ comes clear, but would fall back", "kicked_atoms_that_the_Hf_left_behind": ["F"], "after_fs": 812, "steps_calculated": 272, "highest_rise_of_the_group's_centre_Å": 4.41, "binding_that_remains_eV": 0.05, "spare_eV": -0.09, "drift_of_the_total_energy_%_of_the_kick": 18.1}, {"kick_eV": 7.741, "outcome": "HfF₄ leaves", "kicked_atoms_that_the_Hf_left_behind": ["F"], "after_fs": 599, "steps_calculated": 201, "highest_rise_of_the_group's_centre_Å": 4.85, "binding_that_remains_eV": 0.05, "spare_eV": 0.11, "drift_of_the_total_energy_%_of_the_kick": 15.4}, {"kick_eV": 12.35, "outcome": "HfF₄ leaves", "kicked_atoms_that_the_Hf_left_behind": ["F"], "after_fs": 197, "steps_calculated": 74, "highest_rise_of_the_group's_centre_Å": 4.02, "kinetic_energy_along_the_normal_eV": 3.84, "binding_that_remains_eV": 0.21, "spare_eV": 3.33, "drift_of_the_total_energy_%_of_the_kick": 4.0}, {"kick_eV": 20.54, "outcome": "HfF₄ leaves", "kicked_atoms_that_the_Hf_left_behind": ["F"], "after_fs": 137, "steps_calculated": 67, "highest_rise_of_the_group's_centre_Å": 4.16, "kinetic_energy_along_the_normal_eV": 9.12, "binding_that_remains_eV": 0.24, "spare_eV": 8.61, "drift_of_the_total_energy_%_of_the_kick": 1.9}], "the_slowest_flight_that_left": {"about": "The rise, the kinetic energy and the pull are along the normal, for the centre of mass of the kicked atoms with any ligands that hung on them, less any that have broken away. Their moment is that within the PAW spheres, which hold only part of it.", "columns": ["fs", "rise_Å", "kinetic_energy_eV", "the_cell's_potential_energy_eV", "pull_back_eV_per_Å", "moment_μB"], "rows": [[23.04, 0.51, 5.62, 1.54, 5.95, 0.0], [53.04, 1.02, 3.16, 2.92, 2.77, 0.0], [89.04, 1.51, 2.08, 4.47, 2.43, 0.0], [140.04, 2.02, 1.01, 5.38, 1.55, 0.0], [212.04, 2.5, 0.46, 5.11, -0.36, 0.0], [314.03, 3.01, 0.32, 5.41, -0.82, 0.0], [401.03, 3.69, 0.43, 5.36, -0.12, 0.0], [458.03, 4.02, 0.44, 5.55, 0.01, 0.0], [542.03, 4.5, 0.46, 5.75, -0.08, 0.0]], "hardest_pull_eV_per_Å": 5.95, "at_a_rise_of_Å": 0.51, "as_HfF₄_comes_clear": {"angle_from_the_normal_deg": 31, "kinetic_energy_of_its_sideways_motion_eV": 0.17, "kinetic_energy_of_its_rotation_and_vibration_eV": 1.12, "kinetic_energy_of_the_slab_eV": 1.45, "largest_move_of_an_atom_of_the_slab_Å": 2.14}}, "tests_of_the_method": {"The frozen removal energy in r²SCAN on a shifted 2×2 mesh": {"eV": 14.48, "difference_eV": 0.03, "difference_%": 0.2}}, "structure": {"about": "In Å, with atoms counted from 0.", "cell": [[11.045, 0.0, 0.0], [-0.301, 10.819, 0.0], [0.0, 0.0, 26.7]], "symbols": ["O", "O", "O", "Hf", "Hf", "O", "O", "O", "Hf", "O", "Hf", "Hf", "O", "O", "O", "O", "O", "Hf", "O", "Hf", "Hf", "O", "O", "O", "O", "O", "O", "Hf", "O", "O", "Hf", "O", "Hf", "Hf", "O", "Hf", "O", "O", "O", "Hf", "O", "H", "H", "O", "H", "H", "O", "H", "H", "O", "Hf", "O", "O", "O", "O", "O", "Hf", "Hf", "O", "Hf", "O", "O", "Hf", "O", "O", "Hf", "O", "Hf", "Hf", "O", "O", "O", "Hf", "Hf", "Hf", "Hf", "O", "O", "Hf", "O", "Hf", "F", "F", "F", "F", "F", "F", "F", "O", "F", "O", "F", "F", "F", "F", "F", "F", "F", "F", "F", "F", "F", "F"], "positions": [[4.261, 1.958, 4.916], [9.528, 8.735, 4.066], [10.165, 4.413, 4.75], [1.026, 4.792, 4.981], [-0.088, 9.996, 4.558], [4.146, 7.474, 2.655], [6.901, 8.256, 4.61], [1.971, 3.436, 3.627], [3.057, 7.979, 4.209], [5.046, 4.194, 6.951], [2.333, 1.742, 4.914], [5.618, 2.347, 6.356], [9.872, 0.572, 5.287], [7.57, 2.533, 5.751], [1.544, 9.102, 3.87], [0.983, 5.385, 6.872], [2.018, 6.307, 4.3], [8.725, 8.243, 5.782], [9.403, 6.454, 6.39], [8.717, 4.309, 6.109], [5.617, 9.168, 6.042], [10.53, 9.066, 6.431], [4.279, 2.08, 8.061], [5.564, 0.263, 6.567], [1.72, 0.124, 5.932], [3.958, 7.954, 6.117], [6.887, 7.56, 6.973], [8.797, 1.012, 6.78], [7.66, 9.826, 6.836], [9.74, 2.813, 7.216], [-0.152, 6.857, 7.828], [7.726, 4.499, 7.956], [0.732, 10.249, 7.7], [0.517, 3.438, 7.92], [1.548, 3.061, 6.13], [6.206, 5.764, 7.69], [1.466, 8.172, 7.661], [6.846, 1.814, 8.203], [5.192, 9.052, 8.168], [3.387, 7.977, 8.179], [6.962, 5.309, 5.578], [6.879, 6.044, 4.958], [6.892, 8.544, 3.691], [1.034, 0.885, 3.479], [0.503, 1.544, 3.021], [2.618, 3.776, 3.006], [4.565, 9.685, 4.312], [4.377, 10.627, 4.22], [3.936, 6.808, 2.0], [4.173, 6.135, 8.302], [3.981, 3.997, 8.774], [9.338, 8.089, 8.663], [9.897, 0.147, 8.323], [10.301, 5.051, 8.596], [5.743, 4.37, 9.608], [2.84, 10.261, 8.571], [5.16, 0.344, 8.634], [7.335, 8.686, 8.731], [0.909, 1.433, 8.334], [7.387, 3.252, 9.536], [-0.104, 3.094, 10.186], [0.362, 6.945, 9.886], [4.577, 5.075, 12.827], [0.471, 9.823, 9.795], [4.608, 0.196, 10.574], [10.702, 0.978, 10.023], [8.311, 4.638, 10.731], [10.302, 5.117, 10.564], [2.423, 10.327, 10.69], [2.034, 3.98, 9.181], [7.898, 8.61, 10.756], [2.867, 8.084, 10.121], [10.037, 8.494, 10.562], [7.389, 6.479, 11.323], [8.17, -0.967, 12.482], [5.359, 1.059, 12.406], [1.578, 1.156, 10.875], [9.538, 10.361, 11.401], [1.734, 3.196, 11.301], [9.379, 6.734, 11.434], [1.926, 6.994, 11.456], [2.435, 9.062, 12.262], [5.201, 3.072, 12.912], [3.414, 0.739, 12.611], [0.32, 8.069, 12.156], [3.732, 2.896, 10.675], [3.04, 6.54, 13.095], [4.764, 5.386, 14.646], [0.968, 5.154, 11.619], [7.563, 0.943, 12.614], [6.808, 6.827, 9.411], [6.711, 10.482, 9.503], [3.432, 5.443, 10.954], [0.56, 2.687, 12.736], [2.924, 3.884, 12.917], [9.042, -1.023, 14.138], [6.3, 2.118, 10.874], [6.654, 5.055, 12.676], [5.505, 0.746, 14.264], [7.746, -3.006, 12.979], [6.111, -0.93, 12.324], [8.793, 1.831, 10.17], [5.325, 6.757, 11.823]], "held_atoms": [0, 1, 2, 3, 4, 5, 6, 7, 8, 9, 10, 11, 12, 13, 14, 15, 16, 17, 18, 19, 20, 21, 22, 23, 24, 25, 26, 27, 28, 29, 30, 31, 32, 33, 34, 35, 36, 37, 38, 39, 40, 41, 42, 43, 44, 45, 46, 47, 48], "kicked_atoms": [62, 87, 94, 97, 82, 86], "direction_of_the_kick": [0, 0, 1], "moves_of_over_0.2_Å_by_the_end_of_the_trial_at_7.741_eV": {"O 52": [-0.22, 0.03, 0.11], "O 60": [-0.03, -0.04, 0.25], "Hf 62": [-1.02, -1.3, 4.98], "O 64": [-0.14, 0.17, -0.02], "Hf 73": [-0.19, 0.19, -0.18], "O 76": [-0.17, -0.06, 0.19], "F 82": [0.08, -0.51, 0.5], "F 84": [-0.07, -0.18, 0.11], "F 85": [0.03, 0.16, 0.12], "F 86": [0.93, -4.57, 4.83], "F 87": [-2.8, -1.24, 4.35], "F 92": [-0.38, 0.93, 1.89], "F 93": [1.46, 0.45, 0.44], "F 94": [2.0, 1.04, 5.52], "F 95": [-0.43, -0.11, 0.25], "F 97": [-3.67, -0.89, 3.4], "F 98": [-0.03, -0.89, -0.15], "F 99": [-0.24, -0.06, -0.07], "F 100": [0.08, -0.01, -0.39], "F 101": [-0.12, 0.1, 0.17], "F 102": [-0.04, -0.06, -0.38]}}, "run_times": ["r²SCAN relaxation in VASP (103 atoms): 656 s on 32 vCPUs (AMD EPYC).", "single point in VASP (r²SCAN), 8 runs (97 to 103 atoms): 84 to 748 s each on 32 vCPUs (AMD EPYC).", "single points of a free atom or molecule in VASP, in several spin states (r²SCAN), 5 runs (5 to 6 atoms): 302 to 698 s each on 16 vCPUs (AMD EPYC, Intel Xeon).", "a leg of a r²SCAN trajectory in VASP, 10 runs (103 atoms): 873 to 4,738 s each on 32 vCPUs (AMD EPYC, Intel Xeon).", "single points in VASP (r²SCAN, r²SCAN+rVV10, PBEsol, RPBE), 2 runs (97 to 103 atoms): 161 to 485 s each on 32 vCPUs (AMD EPYC).", "single points of a free atom or molecule in VASP, in several spin states (r²SCAN, r²SCAN+rVV10, PBEsol, RPBE) (6 atoms): 714 s on 16 vCPUs (AMD EPYC).", "r²SCAN single point in VASP, with Bader's charges by critic2 (103 atoms): 123 s on 32 vCPUs (AMD EPYC).", "single points in VASP (r²SCAN, HSE06), 2 runs (97 to 103 atoms): 1,238 to 4,078 s each on 32 vCPUs (AMD EPYC).", "single points of a free atom or molecule in VASP, in several spin states (r²SCAN, HSE06) (6 atoms): 377 s on 16 vCPUs (Intel Xeon)."]}